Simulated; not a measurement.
{"formula": "MgGa2O4", "space_group": "Imma", "property": "point defect", "of": {"defect": "Ga vacancy", "site": ["Ga", "4a", 0, 0, 0]}, "method": {"name": "r²SCAN supercell at one k-point, searched from several starting structures in PBEsol, corrected for its size, and set against HSE06's band edges", "program": "VASP 6.6.1, with our DFT code for the band edges and the permittivity, and pydefect 0.10.1 for the correction", "known_error": "This sort of defect wasn't checked systematically, but donors' levels deeper than 0.1 eV were 0.4 eV from measured ones on average, and anion vacancies' 0.6 eV, and localised holes were up to 0.8 eV too deep; formation energies were 0.5 eV off for Schottky and Frenkel pairs, nearly all in halides, and a like calculation of neutral oxygen vacancies was 0.8 eV off."}, "notes": ["At a charge of −1 or above, the vacancy's holes can bond the anions around it in many ways. So further starting structures brought those anions together, or moved one towards the empty site. The most promising new structures, if any, were also relaxed in r²SCAN, and count where it finds them clearly lower. A still lower one isn't ruled out.", "The remaining notes are on the crystal's structure and ground state.", "The gap in r²SCAN is typically 20 to 30% too narrow, by our tests."], "caution": "Some of these results are doubtful; see the notes after them.", "structure": {"cell": {"a": 5.814, "b": 5.898, "c": 8.241}, "sites": [["Mg", "4c", 0.25, 0.25, 0.25], ["Ga", "4a", 0, 0, 0], ["Ga", "4e", 0, 0.25, 0.6347], ["O", "8h", 0, 0.009, 0.2375], ["O", "8i", 0.2359, 0.25, 0.0003]], "relaxed_in": "r²SCAN", "starting_structure": "a calculated one from the Materials Project"}, "values": {"host_band_gap_eV": 4.55, "stable_charges": null, "transition_levels": [{"charges": "-1/-2", "above_valence_band_eV": null, "below_conduction_band_eV": null}, {"charges": "-2/-3", "above_valence_band_eV": 3.02, "below_conduction_band_eV": 1.53, "kind": "hole localised at the defect"}], "formation_energy_with_fermi_level_at_valence_band_top_eV": {"+3": 4.81, "-1": null, "-2": 9.27, "-3": 12.28}, "formation_energy_with_fermi_level_in_mid_gap_eV": 4.72, "growth_for_these_energies": {"favours_the_defect": "most", "chemical_potentials_from_elements_at_0_K_eV": {"Ga": -3.73}, "in_equilibrium_with": ["O₂ gas at 1000 K and 1 bar", "solid MgO from the Materials Project"]}, "opposite_growth": {"chemical_potentials_from_elements_at_0_K_eV": {"Ga": 0.0}, "in_equilibrium_with": ["elemental Ga"], "adds_to_formation_energy_eV": 3.73}, "unpaired_electrons": {"-2": 1, "-3": 0}, "capture_of_a_carrier": {"charge_before": -2, "captures": "electron", "zero_phonon_line_eV": 1.53, "relaxation_energy_eV": 1.12, "mean_phonon_energy_meV": 62, "huang_rhys_factor": 18.0, "classical_barrier_to_nonradiative_capture_eV": 0.04, "emission_peak_if_radiative_eV": null, "emission_width_at_300_K_eV": null}}, "ground_state": {"method": "r²SCAN", "program": "our DFT code", "energy_above_hull_meV_per_atom": 6, "magnetic_order": "none"}, "notes_on_the_results": {"notes": ["Charges from +3 to −3 were calculated, in a supercell of 84 atoms whose images lie 10.1 Å apart. There, at one mean-value k-point, away from Γ, VASP relaxed 56 defect structures with PBEsol, and then, with r²SCAN, the best at each charge that the defect held. A relaxation stops, often at its first step in the second functional, once it is predicted to gain under 4 meV more in the first or 8 meV in the second, and that gain is counted. One that runs out of steps may have up to 50 meV left. The size correction (after Kumagai and Oba) uses a static permittivity of 9.1 to 10.5 by axis. Of two sites it is on the one that is lowest at a charge of −3, by 0.23 eV in PBEsol. Its other charges were started only there, and on another site its levels may differ.", "Aligned by the mean electrostatic potential, HSE06's valence-band top lies 0.83 eV below r²SCAN's, and its conduction-band bottom 0.28 eV above r²SCAN's, whose gap is 3.44 eV with the supercell's settings. Unless it is said below, a deep level stays put while those edges move, so its depth changes by that edge's shift.", "At the level (−2/−3) the hole is localised on a single O (one with 1 Ga and 2 Mg neighbours). Its energy is taken from the orbital that it empties, in the distorted cell with that orbital filled, since r²SCAN would spread it out, and moves with the valence-band top from r²SCAN to HSE06.", "At a charge of −3, its 6 nearest O (at first 1.96 to 2.01 Å away) move about 0.25 Å outwards. At a charge of +3, one O atom nearby moves 1.8 Å, into the empty site, and then has 2 O at 1.42 to 1.53 Å, and 5 atoms have between them formed 3 O–O bonds of 1.42 to 1.53 Å. At a charge of −2 the defect has the localised hole. 82% of its orbital is on one O. The O's bond to Ga, of 1.76 Å, lengthens by 0.12 Å, and its 2 bonds to Mg, of 1.94 Å, lengthen by 0.12 Å.", "At a charge of −2 the defect can capture an electron from the conduction-band bottom, which frees 1.53 eV. The atoms then move, by 1.7 amu^½ Å in mass-weighted distance, and give 1.12 eV to phonons, so the emission peaks at 0.41 eV. Of that relaxation, 0.39 eV is the correction for the cell's size, mostly for the ions' polarisation beyond it. The motion and its forces are only those within the cell. By the forces that set off that motion, the phonons' mean energy is 62 meV, and so the Huang–Rhys factor is 18. That makes the band 0.62 eV wide at half its height in the cold, and 0.68 eV at 300 K. The two states' parabolas cross 0.04 eV up, which is the classical barrier to capture without light. Any error in HSE06's gap passes into these energies. Stiff modes rule the phonons' mean energy, so the Huang–Rhys factor is a lower bound. By these energies so much of what the capture frees goes to phonons that it would hardly give light, so its peak and width are only for information. In our tests in GaN, this method's emission peaks were 0.15 to 0.9 eV too low.", "These further numbers aren't settled. States at a charge of +2, +1, 0 and −1 aren't counted, since this method can't put a further, loosely held hole on the same footing as the trapped first one. If they are counted, then by r²SCAN's own states, at +3, +2, +1, 0, −1, −2 and −3, without the trapped one, (+3/+2) lies 0.39 eV inside the valence band, (+2/0) lies 0.89 eV above the valence-band top, the metastable (+2/+1) lies 0.90 eV above the valence-band top, (0/−1) lies 1.42 eV above the valence-band top and (−1/−2) lies 2.07 eV above the valence-band top.", "By this method a hole also traps itself in the perfect crystal, by 0.63 eV, so no more than the rest of its depth binds it to the defect. Whether a charge more positive than −1 is stable isn't known, since that turns on an energy that this method can't give.", "These numbers aren't settled, and are only for information. The charges that came out stable are +3, −2 and −3. With the Fermi level at the valence-band top, the formation energy came out at 9.02 eV or less at a charge of −1. A bound isn't a run's energy, but that of the next charge with a weakly bound carrier added. Counted from the valence-band top, the runs put the level (+3/−2) at 0.89 eV.", "O₂ is taken as no richer than at 1000 K and 1 bar, and all else is at 0 K. With the Fermi level less than 0.46 eV below the conduction-band bottom its energy is below zero, so it would form until it had pushed the Fermi level back.", "The size correction reaches 2.4 eV, so the energy at a charge of −3 is less sure. Only the nearest neighbours are listed, so longer bonds may be left out. HSE06 often makes so wide a gap too narrow, by a few tenths of an eV or, in the widest, by over 2 eV, so levels may lie further from one edge or both than is given, and one just inside the true gap may be missed. The edges' error also passes into the formation energies of charged states, and of those with a shallow or localised carrier.", "The remaining notes are on the crystal's structure and ground state.", "The crystal lies 6 meV per atom above another structure of this formula, one from OQMD in space group P4_122."]}, "run_times": {"this_property": ["Our DFT code, r²SCAN single point (14 atoms, 4×4×4 k-mesh): 5 s on 4 vCPUs (Intel Xeon 6975P-C).", "Our DFT code, HSE06 single point with band energies (14 atoms, 48 k-points, bands at 1 k-point): 23 s on 16 vCPUs (AMD EPYC).", "Our DFT code, r²SCAN single point with band energies (14 atoms, 5×5×5 k-mesh, bands at 4 k-points): 8 s on 4 vCPUs (AMD EPYC).", "Our DFT code, r²SCAN DFPT Γ-point phonons, permittivity and Born charges with their ground state (14 atoms, 4×4×4 k-mesh, further k-points of its own for the field's response): 25 s on 16 vCPUs (AMD EPYC).", "pydefect, finite-size charge corrections, 69 runs: 1 to 4 s each on 4 vCPUs, summing to 2.7 min.", "Its runs, timed or not, include those on the perfect crystal, and any on an element, but not those behind its hull of competing phases."]}}